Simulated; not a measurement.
{"formula": "BaSrIrO4", "space_group": "I4mm", "property": "optical response and colour of a metal", "method": {"name": "r²SCAN", "program": "dft", "known_error": "In our tests on 21 metals, its reflectance near 633 nm missed the measured one by 4 percentage points in the median, but by 19 to 28 in copper, TiN and AuAl₂, and in an earlier test by 38 in VN."}, "notes": ["The spectrum is that of independent particles, without local fields or spin–orbit coupling. The free electrons' damping isn't calculated, but taken as 0.1 eV. The transitions between bands are smeared by 0.1 eV, and their lifetimes, which would smooth peaks and dips, are left out.", "A reflectance is a flat surface's at normal incidence, and the colour is that of its mirror reflection in daylight. They and ε are means over polarisations. The film is free-standing and has that mean ε, and the sunlight is AM1.5G. The sphere is far smaller than the wavelength, and a value for a range is a mean over photon energy.", "These are the figures of the magnetic order that is given, and can change much with that order. The plasma energy and colour can be far off if the moments are false.", "The lowest plasmon is taken as the first energy at which ε₁ rises through zero with an ε₂ under 2, or under 5 if that zero is sharp. The strongest peak of energy loss can lie far higher.", "The remaining notes are on the crystal's structure and ground state.", "Without a U, r²SCAN can turn an insulating oxide or halide with moments into a metal.", "The magnetic orders were compared without spin–orbit coupling, which is strong on Ir, and can change which is lowest.", "r²SCAN can give a metal moments that are too large, or that the real one lacks, and can choose the wrong order."], "caution": "The crystal's structure or ground state is in some doubt; see the notes after the results.", "values": {"unscreened_plasma_energy_of_free_electrons_eV": 2.51, "least_unscreened_plasma_energy_over_polarisations_eV": 0.18, "polarisation_of_plasmon_and_onset": "across c", "lowest_plasmon_eV": 1.31, "interband_onset_eV": null, "width_of_clear_window_above_plasmon_eV": 0.7, "reflectance_percent": {"450 nm": 15, "550 nm": 17, "633 nm": 14, "650 nm": 13}, "permittivity_at_633_nm": {"ε1": 4.8, "ε2": 0.66}, "interband_ε2": {"0.5 eV": 0.29, "0.75 eV": 0.1, "1 eV": 0.1, "1.25 eV": 0.25, "1.5 eV": 0.27, "2 eV": 0.69, "3 eV": 2.0, "5 eV": 2.3}, "colour_CIELAB": {"L*": 47, "a*": -2, "b*": 1, "C*": 2}, "sunlight_absorbed_by_an_opaque_piece_percent": 75, "daylight_through_a_10_nm_film_percent": 82, "width_of_hyperbolic_range_eV": 0.91, "absorption_of_a_small_sphere_in_water_um2_per_um3": {"400 to 700 nm": 5.6, "700 to 1350 nm": 14}, "mean_interband_ε2_from_800_to_2500_nm": 0.18}, "structure": {"cell": {"a": 3.958, "c": 13.037}, "sites": [["Ba", "2a", 0, 0, 0], ["Sr", "2a", 0, 0, 0.2919], ["Ir", "2a", 0, 0, 0.6477], ["O", "2a", 0, 0, 0.4871], ["O", "2a", 0, 0, 0.8048], ["O", "4b", 0, 0.5, 0.1576]], "relaxed_in": "r²SCAN", "starting_structure": "a calculated one from the Alexandria database"}, "ground_state": {"method": "r²SCAN", "program": "dft", "energy_above_hull_meV_per_atom": 59, "magnetic_order": "ferromagnetic", "kind_of_order_is_decided_in_this_method": false}, "notes_on_the_results": {"notes": ["The free electrons' plasma energy is 2.51 eV (3.1 across c and 0.2 along c). The plasmon is given for light polarised across c, where the crystal conducts best. With the transitions between bands, the lowest plasmon lies at 1.31 eV, where that polarisation's ε₁ rises through zero and ε₂, with the free electrons' part, is 0.81. By axis, the lowest plasmons are: 1.31 eV across c and 7.52 eV along c.", "Up to 8 eV, the mean ε₂ of the transitions between bands has local peaks of 2.5 at 3.8 eV and 9.3 at 6.7 eV. For light polarised across c, the ε₂ of the transitions between bands is already over 1 at 0.3 eV, the lowest energy that is looked at, so no onset is given. But it falls under 1 higher up. Counting only energies below 5 eV, it stays there longest from 0.33 eV, and that stretch ends at 2.01 eV. It stays under 1 from the plasmon up to 2.01 eV, which is a clear window of 0.70 eV.", "At 633 nm, depending on the polarisation, it reflects 12% across c and 19% along c, a contrast of 8 points by the unrounded values.", "Between 0.5 and 5 eV, a small sphere of it in water absorbs with its most prominent peak at 1.02 eV, where its cross-section for each volume is 69 μm² per μm³ and ε is −3.6 + 1.1i for the polarisation that absorbs most. The sphere's plasmon needs ε₁ near −3.5 and a small ε₂.", "From 0.3 eV, the lowest energy that is looked at, to 1.21 eV the crystal is hyperbolic: ε₁ is negative for one polarisation and positive for another, and in both larger in size than ε₂. The loss matters least at 0.76 eV, where ε is −11 + 2.2i across c and 5.5 + 0.18i along c. Its upper end is set by the negative ε₁, and just beyond it ε is −0.80 + 0.88i across c.", "The remaining notes are on the crystal's structure and ground state.", "The magnetic order is undecided, since the lowest states are too close to rank with confidence.", "Spin–orbit coupling takes the ground state's density of states at the Fermi level from 0.31 to 0.37 per eV per atom.", "Spin–orbit coupling takes the ground state's largest spin moment from 0.42 to 0.19 μB."]}, "run_times": {"this_property": ["r²SCAN single point with independent-particle optics (7 atoms, 1,600 k-points, 78 bands, k·p interpolation between the k-points, spin-polarised): 55 s on 16 vCPUs (AMD EPYC)."]}}